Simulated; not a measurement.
{"formula": "HfO2", "space_group": "P4_2/mnm", "property": "point defect", "of": {"defect": "S on O's site"}, "method": {"name": "r²SCAN supercell at one k-point, searched from several starting structures in PBEsol, corrected for its size, and set against HSE06's band edges", "program": "VASP 6.6.1, with our DFT code for the band edges and the permittivity, and pydefect 0.10.1 for the correction"}, "notes": ["Charges from +4 to −2 were calculated, in a supercell of 72 atoms whose images lie 9.7 Å apart. There, at one mean-value k-point, away from Γ, VASP relaxed 25 defect structures with PBEsol, and then, with r²SCAN, the best at each charge that the defect held. A relaxation stops, often at its first step in the second functional, once it is predicted to gain under 4 meV more in the first or 8 meV in the second, and that gain is counted. One that runs out of steps may have up to 50 meV left. The size correction (after Kumagai and Oba) uses a static permittivity of 25 to 29 by axis.", "The remaining notes are on the crystal's structure and ground state.", "The gap in r²SCAN is typically 20 to 30% too narrow, by our tests."], "caution": "Some of these results are doubtful; see the notes after them.", "values": {"host_band_gap_eV": 5.63, "stable_charges": [4, 2, 0], "further_charges_may_be_stable": true, "transition_levels": [{"charges": "+4/+2", "above_valence_band_eV": 1.4, "below_conduction_band_eV": 4.24}, {"charges": "+2/0", "above_valence_band_eV": 1.41, "below_conduction_band_eV": 4.23}], "formation_energy_with_fermi_level_at_valence_band_top_eV": {"+4": -3.6, "+3": -1.69, "+2": -0.81, "+1": 0.63, "0": 2.0}, "formation_energy_with_fermi_level_in_mid_gap_eV": 2.0, "growth_for_these_energies": {"favours_the_defect": "most", "chemical_potentials_from_elements_at_0_K_eV": {"S": 0.0, "O": -2.86}, "in_equilibrium_with": ["solid HfOS from the Materials Project"]}, "capture_of_a_carrier": {"charge_before": 2, "captures": "electron", "zero_phonon_line_eV": 4.2, "relaxation_energy_eV": 2.87, "mean_phonon_energy_meV": 48, "huang_rhys_factor": 59.7, "classical_barrier_to_nonradiative_capture_eV": 0.15, "emission_peak_if_radiative_eV": 1.33, "emission_width_at_300_K_eV": 1.02}}, "structure": {"cell": {"a": 4.838, "c": 3.22}, "sites": [["Hf", "2a", 0, 0, 0], ["O", "4f", 0.3051, 0.3051, 0]], "relaxed_in": "r²SCAN", "starting_structure": "a calculated one from the Materials Project"}, "ground_state": {"method": "r²SCAN", "program": "our DFT code", "energy_above_hull_meV_per_atom": 41, "magnetic_order": "none"}, "notes_on_the_results": {"notes": ["Aligned by the mean electrostatic potential, HSE06's valence-band top lies 0.69 eV below r²SCAN's, and its conduction-band bottom 0.47 eV above r²SCAN's, whose gap is 4.47 eV with the supercell's settings. These values leave out spin–orbit coupling, which hardly changes the ground state's gap. Unless it is said below, a deep level stays put while those edges move, so its depth changes by that edge's shift.", "The level (+4/+2) takes more than one electron at once (negative U), and there the charge +3 lies 0.51 eV higher. The level (+2/0) takes more than one electron at once, but there the charge +1 lies 0.03 eV higher, so near that a negative U isn't shown.", "At a charge of 0, it has 4 Hf at 2.40 to 2.92 Å and 6 O at 2.80 to 2.92 Å, where O had 3 Hf at 2.09 Å and 5 O at 2.67 to 2.95 Å, and lies 0.6 Å off the site. At a charge of +2, it has 1 O at 1.71 Å, where O had 3 Hf at 2.09 Å (of which 3 Hf are now 2.45 to 2.56 Å away), and lies 0.8 Å off the site. At a charge of −2, it has 3 Hf at 2.39 to 2.46 Å and 4 O at 2.82 to 2.89 Å, where O had 3 Hf at 2.09 Å and 4 O at 2.67 to 2.95 Å, and lies 0.5 Å off the site. At a charge of +4, it has 2 O at 1.64 Å, where O had 3 Hf at 2.09 Å (of which 3 Hf are now 2.74 to 2.80 Å away), and lies 1.3 Å off the site.", "At a charge of +2 the defect can capture an electron from the conduction-band bottom, which frees 4.20 eV. The atoms then move, by 8.0 amu^½ Å in mass-weighted distance, and give 2.87 eV to phonons, so the emission peaks at 1.33 eV. Of that relaxation, 0.35 eV is the correction for the cell's size, mostly for the ions' polarisation beyond it. The motion and its forces are only those within the cell. By the forces that set off that motion, the phonons' mean energy is 48 meV, and so the Huang–Rhys factor is 60. That makes the band 0.87 eV wide at half its height in the cold, and 1.02 eV at 300 K. The two states' parabolas cross 0.15 eV up, which is the classical barrier to capture without light. Any error in HSE06's gap passes into these energies. This capture is at the level (+2/+1), 1.44 eV above the valence-band top and 4.20 eV below the conduction-band bottom. That isn't among the levels above, since the state at a charge of +1 misses being stable by 0.03 eV where it comes nearest. In that state, with one unpaired electron and 59% of the atoms' spin on one S, it has 3 Hf at 2.41 to 2.46 Å and 3 O at 2.79 to 2.93 Å, where O had 3 Hf at 2.09 Å and 3 O at 2.67 to 2.95 Å. Stiff modes rule the phonons' mean energy, so the Huang–Rhys factor is a lower bound. The electron is taken from its band's edge, though by this method it first traps itself in this crystal, by 0.15 eV, which would lower the zero-phonon line by as much. In our tests in GaN, this method's emission peaks were 0.15 to 0.9 eV too low.", "These further numbers aren't settled. With a calculated band mass of 2.2 free-electron masses, a hydrogen-like model would bind the hole at a charge of −1 by roughly 0.17 eV.", "At a charge of −2, but for the move of the conduction-band bottom to HSE06's, electrons are bound hardly more deeply than in the perfect crystal, if at all, and may lie on the host. So that charge isn't counted. Whether a charge more negative than 0 is stable isn't known, since that turns on an energy that this method can't give.", "These numbers aren't settled, and are only for information. With the Fermi level at the valence-band top, the formation energy came out at 12.34 eV at a charge of −2. Counted from the valence-band top, the runs put the level (0/−2) at 5.17 eV.", "O₂ is taken as no richer than at 1000 K and 1 bar, and all else is at 0 K. With the Fermi level less than 0.90 eV above the valence-band top its energy is below zero, so it would form until it had pushed the Fermi level back.", "The size correction reaches 1.5 eV, so the energy at a charge of +4 is less sure. No charge more positive than +4 was calculated, though it may reach one, so a level may be missing, and the formation energy too high. An electron that might trap itself beside it wasn't sought. Only the nearest neighbours are listed, so longer bonds may be left out. HSE06 often makes so wide a gap too narrow, by a few tenths of an eV or, in the widest, by over 2 eV, so levels may lie further from one edge or both than is given, and one just inside the true gap may be missed. The edges' error also passes into the formation energies of charged states, and of those with a shallow or localised carrier.", "The remaining notes are on the crystal's structure and ground state.", "The crystal lies 41 meV per atom above another structure of this formula, a measured one (COD 1528988) in space group P2_1/c."], "on_the_method": {"known_error": "This sort of defect wasn't checked systematically, but donors' levels deeper than 0.1 eV were 0.4 eV from measured ones on average, and anion vacancies' 0.6 eV; formation energies were 0.5 eV off for Schottky and Frenkel pairs, nearly all in halides, and a like calculation of neutral oxygen vacancies was 0.8 eV off."}}, "run_times": {"this_property": ["Our DFT code, r²SCAN single point (6 atoms, 175 k-points): 6 s on 4 vCPUs (Intel Xeon).", "Our DFT code, HSE06 single point with band energies (6 atoms, 64 k-points, bands at 1 k-point): 12 s on 16 vCPUs (Intel Xeon).", "Our DFT code, r²SCAN single point with band energies (6 atoms, 250 k-points, bands at 4 k-points): 4 s on 4 vCPUs (Intel Xeon).", "Our DFT code, r²SCAN DFPT Γ-point phonons, permittivity and Born charges with their ground state (6 atoms, 175 k-points, further k-points of its own for the field's response): 26 s on 4 vCPUs (Intel Xeon).", "pydefect, finite-size charge corrections, 29 runs: 1 to 3 s each on 4 vCPUs (AMD EPYC), summing to 60 s.", "Its runs, timed or not, include those on the perfect crystal, and any on an element, but not those behind its hull of competing phases."]}}